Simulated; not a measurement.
{"formula": "BaLa2WO7", "space_group": "P2_1/c", "property": "band gap under pressure", "method": {"name": "r²SCAN, from cells of slightly less and more volume with the shape and atoms relaxed, at 0 K", "program": "dft", "known_error": "In our tests of r²SCAN on nine mostly stiff crystals without moments, the gap's dE/d ln V was on average 1.0 eV from the measured one and its dE/dP 7 meV per GPa, though a soft crystal's error per GPa can be many times that."}, "notes": ["The slopes leave out spin–orbit coupling, which can change them.", "The remaining notes are on the crystal's structure and ground state.", "In a wide-gap oxide of Ti, V, Nb, Ta, Mo or W, the gap in r²SCAN is typically 0 to 15% below the measured edge of absorption, by our tests."], "values": {"gap_slope_with_pressure_meV_per_GPa": -22.1, "gap_slope_with_log_volume_eV": 2.26, "least_direct_gap_slope_with_log_volume_eV": 2.44, "hydrostatic_bulk_modulus_GPa": 102}, "structure": {"cell": {"a": 8.906, "b": 5.84, "c": 12.881, "beta": 105.07}, "sites": [["Ba", "4e", 0.0176, 0.0174, 0.3654], ["La", "4e", 0.3042, 0.5127, 0.4162], ["La", "4e", 0.4333, 0.0176, 0.6319], ["W", "4e", 0.2182, 0.0264, 0.1616], ["O", "4e", 0.0045, 0.0263, 0.1572], ["O", "4e", 0.1931, 0.2383, 0.0418], ["O", "4e", 0.2051, 0.7305, 0.5692], ["O", "4e", 0.2423, 0.189, 0.7479], ["O", "4e", 0.2648, 0.6457, 0.7927], ["O", "4e", 0.4425, 0.0471, 0.1784], ["O", "4e", 0.4949, 0.2381, 0.4901]], "relaxed_in": "r²SCAN", "starting_structure": "a calculated one from the Materials Project"}, "ground_state": {"method": "r²SCAN", "program": "dft", "energy_above_hull_meV_per_atom": 0, "band_gap_eV": 3.43, "band_gap_with_spin_orbit_eV": 3.39, "magnetic_order": "none"}, "notes_on_the_results": {"notes": ["With 2% less and more volume (steps of 0.02 in ln V), and the shape and atoms relaxed, the pressure changes by +2.18 and −1.90 GPa, which is a bulk modulus of 102 GPa. Each 1% of volume changes a by 0.47%, b by 0.30% and c by 0.20%, and the angles too.", "The r²SCAN gap changes by −45 meV when squeezed and by +45 meV when stretched, so dE/d ln V is 2.26 eV and dE/dP is −22.1 meV per GPa.", "The least direct gap changes by −51 meV when squeezed and by +47 meV when stretched, so its dE/d ln V is 2.44 eV and its dE/dP is −23.9 meV per GPa.", "The remaining notes are on the crystal's structure and ground state.", "The crystal's relaxation began in space group Pc with 44 atoms in the primitive cell, and ended within 0.03 Å of the higher symmetry of space group P2_1/c."]}, "run_times": {"this_property": ["r²SCAN relaxation in a fixed cell, 7 runs (44 atoms, 72 k-points): from 45 s (1 step) to 2.1 min (6 steps) on 16 vCPUs (AMD EPYC), summing to 9.3 min.", "r²SCAN single point with band energies, 3 runs (44 atoms, 18 k-points, bands at 35 k-points): 34 to 45 s each on 16 vCPUs (AMD EPYC), summing to 1.9 min.", "Together these used 3.0 vCPU-hours."]}}